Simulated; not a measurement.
{"material": "amorphous SiO₂/largely crystalline HfO₂ with an oxide layer of 75% Y and 25% W", "family": "dipole layers between amorphous silica and largely crystalline hafnia", "design": {"dopant": "Y", "codopant": "W", "share": 25}, "added_cations_1e14_per_cm2": {"W": 1.81, "Y": 5.44}, "method": "Learned potentials made this structure. NEP89 quenched the two films, and PET-MAD relaxed them, and then, with every mass set to 25 u, melted the middle of the stack at 5000 K, held it at 3200 K for 4.5 ps, cooled it to 1400 K in 9 ps and then to 100 K, and relaxed it. r²SCAN at 500 eV (PAW, Γ point, dipole correction) then relaxed it for up to 12 steps, towards 0.12 eV/Å. Atoms tagged 0 stayed where the potentials put them, and those tagged 2 moved as one body. The undoped stacks' and crystalline oxides' values were calculated beforehand in the DFT code, with the same PAW files. A threshold shift is the vacuum step of a blank, which is the same stack with a layer of HfO₂, less this stack's.", "check_against_measurements": "This method missed its check: for six elements, differences between mean shifts were 0.32 V off, where 0.25 was allowed and predicting no change gives 0.44. That supports a large change's direction, and not its size. The other quantities are unchecked. No measured shift was compared for W. Measured with Y alone, in other stacks: −0.14 V for 0.1 nm of its oxide, and −0.22 V for 0.7 nm (Zheng et al., IEEE Transactions on Electron Devices, 2022).", "limits": "There is no silicon channel, gate metal or fixed charge, and the layer was put at the interface by hand. The potentials have no explicit long-range electrostatics. PET-MAD's energies favour large dipoles more than r²SCAN's do, so it probably exaggerates differences between layers. The slab's free faces can set its gap. The melt's height is fixed by an assumed volume for each oxide, which the added thickness mostly repeats.", "note": "This is one small glass. Its step scatters from glass to glass by 0.6 to 1.2 V, depending on the layer, so only the mean of many is a prediction. A state's shares are as the DFT code divides it among the atoms, and another division would give other shares.", "zero_of_the_shifts": "The blank only adds HfO₂ to HfO₂, which should shift nothing, yet its vacuum step lies 0.26 ± 0.05 V from that of the stack with no layer, for an unknown cause. So the zero of these shifts is unsure by about that much, and those from the blank were mostly more negative than the measured ones.", "threshold_shift_of_all_cells_V": {"mean": -0.401, "standard_error": 0.072, "cells": 128, "mean_from_the_stack_with_no_layer": -0.137}, "r2SCAN": {"vacuum_step_hafnia_less_silica_eV": -0.155, "slab_gap_eV": 3.464, "highest_filled_state_shares": {"O": 0.95, "Si": 0.0, "Hf": 0.04, "W": 0.0, "Y": 0.0}, "lowest_empty_state_shares": {"O": 0.4, "Si": 0.01, "Hf": 0.01, "W": 0.55, "Y": 0.04}, "threshold_shift_V": -0.619, "largest_force_left_eV_per_angstrom": 0.775, "dopants": {"W": {"effective_coordination_number": 4.77, "oxygen_bond_angstrom": 1.859, "share_of_its_oxygens_on_Si": 0.27, "share_of_its_oxygens_on_Hf": 0.09}, "Y": {"effective_coordination_number": 5.5, "oxygen_bond_angstrom": 2.278, "share_of_its_oxygens_on_Si": 0.4, "share_of_its_oxygens_on_Hf": 0.43}}, "Si_O_Si_bridges": 43, "oxygens_on_one_Si": 11, "O_O_bonds": 0}, "structure_from_the_learned_potentials": {"cell_angstrom": [10.5, 10.5, 30.0], "elements": "O O O O O O Si O O O O Si O Si O O O O O O Si Si O O O Si O O Si Si O O Si O O O Si Si O O O Si O Si O Si O O O O O Si Si Si O O Si Si O Si O Si O Si O O O Si O O O Si O O O Hf O O O Hf Hf Hf O O O Hf Hf O O O O O O O O O O O Hf O O Hf O Hf O Hf O O Hf Hf O O Hf O O Hf Hf Hf O O O O O Hf Hf Hf O O O O O O Hf O O O Hf Hf O O Hf Hf O O O O W Y Y Y O O O O O O O Y W Y O O O O O O Y", "tags": "10001101011011010100010001101011110100110100101110011000110110110010001012112222121121221212222111111221211221212112211222212111121221121112221211111111111111111111111", "positions_angstrom": [[2.356, 7.188, 11.326], [0.661, 9.747, 8.458], [6.392, 0.08, 6.194], [7.056, 6.276, 8.083], [8.807, 1.469, 12.483], [6.571, 4.45, 9.95], [3.548, 4.322, 8.705], [0.642, 0.735, 13.147], [1.014, 5.761, 5.836], [0.724, 3.083, 12.24], [5.864, 8.29, 15.868], [2.032, 4.522, 6.134], [4.759, 6.723, 11.897], [6.575, 9.345, 10.21], [0.21, 8.219, 6.34], [8.673, 2.146, 9.786], [8.786, 9.761, 7.183], [3.626, 5.392, 9.9], [6.623, 9.384, 8.608], [3.448, 2.837, 9.353], [7.683, 5.137, 9.014], [5.991, 4.455, 17.012], [4.848, 4.446, 7.736], [6.923, 8.059, 6.258], [3.56, 4.6, 5.483], [10.315, 6.184, 9.798], [4.998, 4.04, 12.202], [0.083, 6.417, 8.247], [1.514, 10.383, 9.732], [8.781, 2.547, 8.208], [6.971, 8.036, 11.224], [6.072, 4.023, 18.644], [1.36, 1.616, 11.978], [9.551, 1.93, 15.104], [0.452, 0.403, 6.08], [2.57, 4.926, 12.355], [10.4, 6.648, 6.637], [6.131, 1.59, 6.761], [0.671, 5.035, 10.521], [0.432, 7.956, 13.196], [1.228, 3.154, 5.686], [0.99, 4.64, 12.104], [7.602, 1.926, 7.32], [0.953, 1.858, 6.647], [10.324, 7.504, 10.759], [5.069, 4.354, 6.129], [8.739, 5.841, 10.028], [1.464, 9.453, 11.041], [6.671, 2.389, 11.521], [2.431, 1.623, 7.256], [10.278, 2.245, 7.701], [9.657, 0.934, 13.767], [7.996, 1.515, 11.113], [3.51, 1.493, 8.448], [5.62, 2.829, 5.809], [5.017, 1.381, 7.914], [5.392, 8.205, 11.988], [6.451, 4.094, 11.555], [8.871, 6.285, 6.15], [3.409, 5.957, 11.408], [0.936, 1.252, 10.411], [7.275, 6.494, 6.492], [7.549, 4.9, 12.364], [1.076, 8.06, 11.739], [2.263, 4.556, 7.746], [8.531, 4.134, 8.076], [7.505, 0.034, 10.741], [10.399, 9.663, 7.013], [6.222, 5.468, 5.737], [3.064, 0.186, 9.258], [2.933, 1.536, 12.192], [7.186, 9.444, 7.073], [9.18, 4.156, 18.683], [4.074, 10.214, 24.505], [4.059, 9.199, 20.643], [9.338, 8.18, 20.402], [9.311, 2.567, 22.504], [7.57, 7.774, 24.46], [7.576, 10.217, 24.508], [5.822, 3.815, 24.088], [7.445, 0.054, 18.98], [7.573, 1.156, 22.982], [7.837, 9.694, 17.086], [7.684, 1.422, 20.68], [4.072, 2.521, 24.455], [0.801, 0.076, 19.209], [4.077, 6.401, 22.982], [9.324, 0.037, 22.694], [4.076, 10.094, 16.915], [4.071, 4.964, 24.513], [0.703, 9.174, 20.677], [2.317, 2.561, 22.502], [0.577, 4.961, 24.517], [9.318, 7.815, 22.502], [5.826, 0.038, 22.69], [0.526, 3.905, 20.568], [7.568, 3.981, 20.7], [7.631, 6.707, 20.907], [4.13, 0.102, 19.112], [7.537, 9.189, 20.566], [4.546, 5.134, 16.988], [5.826, 9.066, 24.08], [5.819, 2.564, 22.499], [5.847, 2.734, 20.346], [7.572, 4.966, 24.517], [9.29, 2.862, 20.384], [8.818, 1.609, 17.851], [0.567, 2.519, 24.458], [9.32, 3.816, 24.092], [5.796, 8.053, 20.405], [5.825, 5.285, 22.698], [5.78, 9.356, 18.832], [7.573, 6.404, 22.987], [3.976, 6.625, 20.805], [5.043, 9.314, 10.784], [2.327, 9.063, 24.08], [0.577, 6.398, 22.985], [9.405, 0.204, 16.451], [4.172, 3.94, 20.433], [2.333, 7.81, 22.495], [7.566, 2.523, 24.46], [4.08, 7.772, 24.453], [9.325, 5.289, 22.705], [2.373, 7.967, 20.385], [4.073, 1.152, 22.98], [2.356, 2.879, 20.326], [0.577, 6.693, 20.774], [9.422, 9.823, 19.089], [2.411, 1.403, 18.963], [0.582, 7.769, 24.452], [5.832, 6.588, 19.032], [2.325, 5.283, 22.695], [9.324, 9.068, 24.085], [5.784, 1.367, 18.847], [2.429, 6.821, 18.598], [0.575, 10.21, 24.511], [7.583, 5.485, 19.28], [3.987, 5.416, 18.954], [4.146, 1.414, 20.843], [2.322, 0.035, 22.691], [0.572, 1.151, 22.985], [2.323, 3.815, 24.088], [9.157, 10.096, 14.504], [5.826, 7.814, 22.495], [1.838, 6.677, 15.28], [0.0, 5.455, 13.103], [4.758, 9.578, 15.276], [8.696, 3.483, 16.514], [8.601, 6.726, 12.373], [4.786, 1.995, 12.897], [10.179, 5.153, 15.918], [7.323, 5.499, 17.064], [9.078, 6.934, 18.756], [5.215, 0.714, 14.605], [6.563, 3.33, 16.042], [2.336, 4.207, 18.769], [3.15, 8.968, 14.807], [0.541, 5.436, 18.968], [0.121, 6.584, 14.9], [2.04, 8.55, 16.694], [2.392, 9.338, 18.799], [0.723, 10.336, 17.092], [0.395, 1.424, 20.71], [10.305, 7.92, 16.172], [5.436, 8.879, 13.39], [8.662, 6.953, 14.475], [7.879, 7.591, 16.44]]}, "structure_after_r2SCAN": {"cell_angstrom": [10.5, 10.5, 30.0], "elements": "O O O O O O Si O O O O Si O Si O O O O O O Si Si O O O Si O O Si Si O O Si O O O Si Si O O O Si O Si O Si O O O O O Si Si Si O O Si Si O Si O Si O Si O O O Si O O O Si O O O Hf O O O Hf Hf Hf O O O Hf Hf O O O O O O O O O O O Hf O O Hf O Hf O Hf O O Hf Hf O O Hf O O Hf Hf Hf O O O O O Hf Hf Hf O O O O O O Hf O O O Hf Hf O O Hf Hf O O O O W Y Y Y O O O O O O O Y W Y O O O O O O Y", "tags": "10001101011011010100010001101011110100110100101110011000110110110010001012112222121121221212222111111221211221212112211222212111121221121112221211111111111111111111111", "positions_angstrom": [[2.438, 6.89, 11.609], [0.661, 9.747, 8.458], [6.392, 0.08, 6.194], [7.056, 6.276, 8.083], [8.836, 1.214, 12.209], [6.568, 4.419, 9.899], [3.548, 4.322, 8.705], [0.672, 0.588, 13.126], [1.014, 5.761, 5.836], [0.578, 2.954, 12.232], [5.509, 8.03, 15.691], [2.032, 4.522, 6.134], [4.831, 6.649, 11.911], [6.379, 9.423, 10.166], [0.21, 8.219, 6.34], [8.54, 2.167, 9.769], [8.786, 9.761, 7.183], [3.602, 5.379, 9.901], [6.623, 9.384, 8.608], [3.448, 2.837, 9.353], [7.683, 5.137, 9.014], [5.687, 4.387, 16.264], [4.848, 4.446, 7.736], [6.923, 8.059, 6.258], [3.56, 4.6, 5.483], [10.368, 6.061, 9.774], [4.816, 4.257, 11.895], [0.083, 6.417, 8.247], [1.561, 10.287, 9.752], [8.781, 2.547, 8.208], [6.983, 8.114, 11.039], [5.866, 3.865, 17.845], [1.417, 1.565, 12.049], [9.359, 1.821, 14.783], [0.452, 0.403, 6.08], [2.529, 4.617, 12.362], [10.4, 6.648, 6.637], [6.131, 1.59, 6.761], [0.694, 4.849, 10.415], [0.375, 7.935, 13.118], [1.228, 3.154, 5.686], [0.956, 4.486, 12.017], [7.602, 1.926, 7.32], [0.953, 1.858, 6.647], [10.475, 7.368, 10.722], [5.069, 4.354, 6.129], [8.768, 5.801, 10.027], [1.647, 9.23, 10.953], [6.689, 2.608, 11.788], [2.431, 1.623, 7.256], [10.278, 2.245, 7.701], [9.62, 0.761, 13.527], [7.79, 1.596, 11.083], [3.51, 1.493, 8.448], [5.62, 2.829, 5.809], [5.017, 1.381, 7.914], [5.439, 8.102, 11.891], [6.4, 4.252, 11.514], [8.871, 6.285, 6.15], [3.588, 5.616, 11.541], [1.008, 1.114, 10.504], [7.275, 6.494, 6.492], [7.365, 5.191, 12.334], [1.221, 7.888, 11.739], [2.263, 4.556, 7.746], [8.531, 4.134, 8.076], [6.984, 0.283, 10.686], [10.399, 9.663, 7.013], [6.222, 5.468, 5.737], [3.064, 0.186, 9.258], [2.963, 1.669, 12.4], [7.186, 9.444, 7.073], [8.891, 4.147, 18.007], [3.808, 10.122, 23.798], [3.79, 9.092, 20.017], [9.093, 8.058, 19.702], [9.044, 2.476, 21.797], [7.304, 7.682, 23.753], [7.31, 10.125, 23.801], [5.555, 3.724, 23.381], [7.151, -0.036, 18.434], [7.307, 1.065, 22.276], [7.428, 9.762, 16.461], [7.388, 1.313, 20.059], [3.806, 2.43, 23.748], [0.577, 0.001, 18.589], [3.81, 6.31, 22.275], [9.057, -0.054, 21.987], [3.824, 10.04, 16.357], [3.805, 4.873, 23.806], [0.41, 9.08, 20.016], [2.05, 2.47, 21.796], [0.31, 4.869, 23.811], [9.052, 7.724, 21.795], [5.559, -0.053, 21.984], [0.241, 3.799, 19.77], [7.287, 3.859, 19.983], [7.356, 6.588, 20.205], [3.873, 0.011, 18.506], [7.318, 9.066, 19.912], [4.243, 5.047, 16.255], [5.56, 8.975, 23.373], [5.553, 2.473, 21.793], [5.57, 2.655, 19.656], [7.305, 4.874, 23.81], [9.012, 2.728, 19.614], [8.643, 1.645, 17.525], [0.3, 2.427, 23.751], [9.054, 3.724, 23.385], [5.519, 7.92, 19.728], [5.559, 5.194, 21.991], [5.513, 9.265, 18.241], [7.307, 6.313, 22.281], [3.725, 6.53, 20.095], [4.881, 9.151, 10.741], [2.061, 8.972, 23.374], [0.311, 6.307, 22.278], [9.176, 0.156, 16.133], [3.928, 3.873, 19.677], [2.066, 7.719, 21.789], [7.3, 2.431, 23.754], [3.814, 7.68, 23.746], [9.059, 5.197, 21.998], [2.101, 7.862, 19.71], [3.807, 1.061, 22.273], [2.086, 2.831, 19.625], [0.28, 6.598, 20.013], [9.192, 9.681, 18.26], [2.158, 1.332, 18.319], [0.316, 7.678, 23.745], [5.564, 6.473, 18.308], [2.059, 5.192, 21.988], [9.058, 8.976, 23.378], [5.532, 1.271, 18.181], [2.199, 6.76, 17.913], [0.308, 10.119, 23.804], [7.281, 5.367, 18.597], [3.687, 5.358, 18.216], [3.89, 1.349, 20.161], [2.055, -0.056, 21.985], [0.306, 1.059, 22.278], [2.056, 3.723, 23.381], [9.065, 9.932, 14.228], [5.56, 7.722, 21.789], [1.824, 6.57, 14.928], [-0.053, 5.4, 12.912], [4.745, 9.431, 14.843], [8.471, 3.471, 15.955], [8.624, 6.905, 12.192], [4.699, 2.418, 13.371], [10.164, 4.991, 15.703], [7.055, 5.352, 16.304], [8.683, 6.876, 18.028], [5.335, 0.576, 14.277], [6.112, 3.29, 15.161], [2.076, 4.128, 18.035], [3.209, 8.901, 14.136], [0.284, 5.358, 18.146], [0.083, 6.467, 14.683], [1.948, 8.635, 16.052], [2.15, 9.264, 18.187], [0.585, 10.366, 16.486], [0.124, 1.331, 20.052], [10.288, 7.769, 15.958], [5.863, 8.733, 13.284], [8.648, 6.857, 14.276], [7.634, 7.564, 16.049]]}, "run_times": ["melt and quench of 2 cells with the learned potential PET-MAD, 64 runs (167 atoms): 2,083 to 6,681 s each on 4 vCPUs (AMD EPYC, Intel Xeon).", "r²SCAN relaxation, 128 runs (167 atoms): 107 to 625 s each on 16 vCPUs (AMD EPYC, Intel Xeon).", "HSE06 single point, 4 runs (167 atoms): 434 to 575 s each on 16 vCPUs (AMD EPYC)."]}